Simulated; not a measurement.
{"formula": "YNiGe2", "space_group": "Cmcm", "property": "Raman spectrum", "method": {"name": "harmonic modes at Γ, from force constants by perturbation theory in r²SCAN", "program": "The DFT code, with our own scripts for the modes and their symmetries", "known_error": "In our tests on 8 metals, half of 23 measured Raman lines were met within 2.1%, but three were 13 to 15% off."}, "notes": ["Only a few kinds of bond are examined in naming a mode's motion, so it may also stretch others.", "The lines' areas aren't calculated.", "The k-points can move a metal's low modes far: in our tests a denser mesh raised one by half in one metal, and made a large imaginary one real in another."], "caution": "Some of these results are doubtful; see the notes after them.", "values": {"lines_allowed_by_symmetry": 12, "strongest_line_cm-1": null, "strongest_line_percent_of_area": null, "strongest_line_efficiency_1e-9_per_cm_per_sr": null, "total_efficiency_1e-9_per_cm_per_sr": null, "lines": [{"frequency_cm-1": 64, "symmetry": "B1g", "kinetic_energy_and_motion": "Ge 78%, Y 21%"}, {"frequency_cm-1": 95, "symmetry": "B3g", "kinetic_energy_and_motion": "Ni 54%, Ge 45%"}, {"frequency_cm-1": 107, "symmetry": "B1g", "kinetic_energy_and_motion": "Ni 57%, Ge 42%"}, {"frequency_cm-1": 111, "symmetry": "B3g", "kinetic_energy_and_motion": "Y 94%"}, {"frequency_cm-1": 131, "symmetry": "Ag", "kinetic_energy_and_motion": "Y 99%"}, {"frequency_cm-1": 145, "symmetry": "B1g", "kinetic_energy_and_motion": "Y 76%, Ge 24%"}, {"frequency_cm-1": 176, "symmetry": "Ag", "kinetic_energy_and_motion": "Ge 51%, Ni 48%"}, {"frequency_cm-1": 178, "symmetry": "Ag", "kinetic_energy_and_motion": "Ge 99%"}, {"frequency_cm-1": 221, "symmetry": "B3g", "kinetic_energy_and_motion": "Ge 95%"}, {"frequency_cm-1": 263, "symmetry": "B1g", "kinetic_energy_and_motion": "Ge 56%, Ni 42%; stretches Ni–Ge"}, {"frequency_cm-1": 265, "symmetry": "B3g", "kinetic_energy_and_motion": "Ge 55%, Ni 44%; stretches Ni–Ge"}, {"frequency_cm-1": 287, "symmetry": "Ag", "kinetic_energy_and_motion": "Ni 51%, Ge 49%; stretches Ni–Ge"}], "optical_modes_by_where_symmetry_allows_them": {"Raman": "4Ag + 4B1g + 4B3g", "infrared": "3B1u + 3B2u + 3B3u"}}, "structure": {"cell": {"a": 4.093, "b": 16.66, "c": 4.127}, "sites": [["Y", "4c", 0, 0.1081, 0.25], ["Ni", "4c", 0, 0.321, 0.25], ["Ge", "4c", 0, 0.4581, 0.25], ["Ge", "4c", 0, 0.7491, 0.25]], "relaxed_in": "r²SCAN", "starting_structure": "a calculated one from the Materials Project"}, "ground_state": {"method": "r²SCAN", "program": "dft", "energy_above_hull_meV_per_atom": 0, "magnetic_order": "none"}, "notes_on_the_results": {"notes": ["In r²SCAN the crystal has no gap, so any laser would be in resonance.", "A separate calculation of its harmonic spectrum, by frozen waves, found no imaginary mode at its own wavevectors."]}, "run_times": {"this_property": ["r²SCAN DFPT Γ-point phonons with their ground state (8 atoms, 576 k-points): 14 min on 16 vCPUs (AMD EPYC)."]}}